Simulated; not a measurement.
{"formula": "ZrTi3C2S2", "space_group": "P3m1", "property": "electric field gradients and quadrupole couplings", "method": {"name": "r²SCAN", "program": "dft", "known_error": "In our tests on 74 crystals, 83 quadrupole couplings of various elements lay typically 10% from the measured ones, and within 25% four times in five, though small ones can be far off."}, "notes": ["The gradients are for atoms at rest. Vzz is the tensor's principal value of largest size. A coupling is the size of eQVzz/h, for the isotope's tabulated quadrupole moment Q (Stone, IAEA, INDC(NDS)-0833, 2021). A site's number counts its element's sites in the structure's order."], "caution": "Some of these results are doubtful; see the notes after them.", "values": {"sites": {"Zr": {"Vzz_1e21_V_per_m2": 0.38, "asymmetry": 0.0, "isotope": "91Zr", "quadrupole_coupling_size_MHz": 1.64, "highest_NQR_line_MHz": 0.491}, "Ti1": {"Vzz_1e21_V_per_m2": 0.6, "asymmetry": 0.0, "Vzz_axis": "along c", "isotope": "49Ti", "quadrupole_coupling_size_MHz": 3.57, "highest_NQR_line_MHz": 0.766}, "Ti2": {"Vzz_1e21_V_per_m2": 0.53, "asymmetry": 0.0, "Vzz_axis": "along c", "isotope": "49Ti", "quadrupole_coupling_size_MHz": 3.18, "highest_NQR_line_MHz": 0.68}, "Ti3": {"Vzz_1e21_V_per_m2": 0.39, "asymmetry": 0.0, "Vzz_axis": "along c", "isotope": "49Ti", "quadrupole_coupling_size_MHz": 2.3, "highest_NQR_line_MHz": 0.493}, "C1": {"Vzz_1e21_V_per_m2": 0.35, "asymmetry": 0.0}, "C2": {"Vzz_1e21_V_per_m2": 0.51, "asymmetry": 0.0}, "S1": {"Vzz_1e21_V_per_m2": 1.76, "asymmetry": 0.0, "isotope": "33S", "quadrupole_coupling_size_MHz": 2.96, "highest_NQR_line_MHz": 1.48}, "S2": {"Vzz_1e21_V_per_m2": 2.95, "asymmetry": 0.0, "isotope": "33S", "quadrupole_coupling_size_MHz": 4.95, "highest_NQR_line_MHz": 2.47}}}, "structure": {"cell": {"a": 3.264, "c": 11.47}, "sites": [["Zr", "1a", 0, 0, 0], ["Ti", "1a", 0, 0, 0.3091], ["Ti", "1b", "1/3", "2/3", 0.4999], ["Ti", "1b", "1/3", "2/3", 0.7931], ["C", "1c", "2/3", "1/3", 0.4043], ["C", "1c", "2/3", "1/3", 0.8866], ["S", "1a", 0, 0, 0.6464], ["S", "1b", "1/3", "2/3", 0.1626]], "relaxed_in": "r²SCAN", "starting_structure": "a calculated one from the Open Quantum Materials Database"}, "ground_state": {"method": "r²SCAN", "program": "dft", "energy_above_hull_meV_per_atom": 27, "magnetic_order": "none"}, "notes_on_the_results": {"notes": ["At Zr, C1, C2, S1 and S2, a coarser mesh of k-points may change the gradient by up to a quarter, or by 0.04 × 10²¹ V/m² where it is small."]}, "run_times": {"this_property": ["r²SCAN single point with electric field gradients, 2 runs (8 atoms): 13 s (2,166 k-points) and 21 s (4,375 k-points) on 16 vCPUs (AMD EPYC)."]}}